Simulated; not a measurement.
{"formula": "Co2HfGa", "space_group": "P4/mmm", "property": "optical response and colour of a metal", "method": {"name": "r²SCAN", "program": "dft", "known_error": "In our tests on 21 metals, its reflectance near 633 nm missed the measured one by 4 percentage points in the median, but by 19 to 28 in copper, TiN and AuAl₂, and in an earlier test by 38 in VN."}, "notes": ["The spectrum is that of independent particles, without local fields or spin–orbit coupling. The free electrons' damping isn't calculated, but taken as 0.1 eV. The transitions between bands are smeared by 0.1 eV, and their lifetimes, which would smooth peaks and dips, are left out.", "A reflectance is a flat surface's at normal incidence, and the colour is that of its mirror reflection in daylight. They and ε are means over polarisations. The film is free-standing and has that mean ε, and the sunlight is AM1.5G. The sphere is far smaller than the wavelength, and a value for a range is a mean over photon energy.", "These are the figures of the magnetic order that is given, and can change much with that order. The plasma energy and colour can be far off if the moments are false.", "The lowest plasmon is taken as the first energy at which ε₁ rises through zero with an ε₂ under 2, or under 5 if that zero is sharp. The strongest peak of energy loss can lie far higher. Over 8 eV ε₁ often grazes zero, so the plasmon can be many eV wide, and another zero could have counted. Its energy hasn't been tested against measurement.", "The remaining notes are on the crystal's structure and ground state.", "r²SCAN puts the magnetic metals Cr, Fe and Co too low in energy beside many of their compounds, so one that has been made can seem unstable, most of all where that element is among its competing phases.", "r²SCAN can give a metal moments that are too large, or that the real one lacks, and can choose the wrong order."], "structure": {"cell": {"a": 4.179, "c": 3.115}, "sites": [["Co", "2e", 0, 0.5, 0.5], ["Hf", "1a", 0, 0, 0], ["Ga", "1c", 0.5, 0.5, 0]], "relaxed_in": "r²SCAN", "starting_structure": "a calculated one from the Open Quantum Materials Database"}, "values": {"unscreened_plasma_energy_of_free_electrons_eV": 3.73, "least_unscreened_plasma_energy_over_polarisations_eV": 3.6, "polarisation_of_plasmon_and_onset": "none, as they are those of the mean ε", "lowest_plasmon_eV": 17.62, "interband_onset_eV": null, "reflectance_percent": {"450 nm": 50, "550 nm": 47, "633 nm": 45, "650 nm": 45}, "permittivity_at_633_nm": {"ε1": 13, "ε2": 16}, "interband_ε2": {"0.5 eV": 19, "0.75 eV": 23, "1 eV": 20, "1.25 eV": 17, "1.5 eV": 14, "2 eV": 16, "3 eV": 19, "5 eV": 12}, "colour_CIELAB": {"L*": 74, "a*": 0, "b*": -3, "C*": 3}, "sunlight_absorbed_by_an_opaque_piece_percent": 52, "daylight_through_a_10_nm_film_percent": 23, "width_of_hyperbolic_range_eV": 0.0, "absorption_of_a_small_sphere_in_water_um2_per_um3": {"400 to 700 nm": 8.9, "700 to 1350 nm": 5.1}, "mean_interband_ε2_from_800_to_2500_nm": 19}, "ground_state": {"method": "r²SCAN", "program": "dft", "energy_above_hull_meV_per_atom": 144, "magnetic_order": "ferromagnetic"}, "notes_on_the_results": {"notes": ["The free electrons' plasma energy is 3.73 eV (3.6 across c and 4.0 along c). The mean ε₁ first rises through zero at 0.69 eV, but with an ε₂ of 27 that is too damped to count as a plasmon. The lowest zero that is sharp, or has little loss, is the plasmon at 17.62 eV.", "Up to 8 eV, the mean ε₂ of the transitions between bands has local peaks of 23 at 0.7 eV, 21 at 2.8 eV and 21 at 4.2 eV. It is already over 1 at 0.3 eV, the lowest energy that is looked at, so no onset is given. A clear window, in which it stays under 1 just above the plasmon, is looked for only where the plasmon lies under 5 eV.", "At 633 nm, depending on the polarisation, it reflects 46% across c and 43% along c, a contrast of 3 points.", "The absorption of a small sphere of it in water has no strong, clear peak between 0.5 and 5 eV, but rises to 42 μm² per μm³ by 5 eV. The sphere's plasmon needs ε₁ near −3.5 and a small ε₂.", "From 0.65 eV to 0.72 eV, ε₁ is negative for one polarisation and positive for another. But to count as hyperbolic it has to be larger in size than ε₂ in both, and no such range is 0.05 eV wide. Within that stretch it comes nearest at 0.70 eV, where ε is 1.4 + 28i across c and −1.7 + 25i along c.", "The remaining notes are on the crystal's structure and ground state.", "The crystal lies 144 meV per atom above another structure of this formula, one from the Materials Project in space group Fm-3m."]}, "run_times": {"this_property": ["r²SCAN single point with independent-particle optics (4 atoms, 3,888 k-points, 972-point k-mesh for the optics, 72 bands, k·p interpolation between the k-points, spin-polarised): 3.0 min on 4 vCPUs (Intel Xeon)."]}}